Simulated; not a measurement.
{"formula": "ZnSO4", "space_group": "Pnma", "property": "point defect", "of": {"defect": "Cu on Zn's site"}, "method": {"name": "r²SCAN supercell at one k-point, searched from several starting structures in PBEsol, corrected for its size, and set against HSE06's band edges", "program": "VASP 6.6.1, with our DFT code for the band edges and the permittivity, and pydefect 0.10.1 for the correction", "known_error": "Twenty-nine levels of Ti to Cu, nearly all in tetrahedral semiconductors, were 0.2 eV from measured ones on average, but both in gaps of over 3.5 eV were 0.8 too high; formation energies were 0.5 eV off for Schottky and Frenkel pairs, nearly all in halides, and a like calculation of neutral oxygen vacancies was 0.8 eV off."}, "notes": ["Each charge's spin was chosen at a k-point that splits degenerate levels, and in PBEsol unless another came close there, so a higher one may be the true one. Only the nearest neighbours are listed, so longer bonds may be left out.", "The remaining notes are on the crystal's structure and ground state.", "The gap in r²SCAN is typically 20 to 30% too narrow, by our tests."], "caution": "Some of these results are doubtful; see the notes after them.", "structure": {"cell": {"a": 8.615, "b": 6.678, "c": 4.763}, "sites": [["Zn", "4a", 0, 0, 0], ["S", "4c", 0.1785, 0.25, 0.4709], ["O", "4c", 0.1261, 0.25, 0.7676], ["O", "4c", 0.353, 0.25, 0.453], ["O", "8d", 0.125, 0.0663, 0.3331]], "relaxed_in": "r²SCAN", "starting_structure": "a measured one from the Crystallography Open Database"}, "values": {"stable_charges": null, "transition_levels": null, "formation_energy_with_fermi_level_at_valence_band_top_eV": null, "formation_energy_with_fermi_level_in_mid_gap_eV": null}, "ground_state": {"method": "r²SCAN", "program": "our DFT code", "energy_above_hull_meV_per_atom": 0, "magnetic_order": "none"}, "notes_on_the_results": {"notes": ["By its imaginary polar vibration the perfect crystal would distort at 0 K, and these numbers are for the undistorted form.", "Charges from +3 to −3 were calculated, in a supercell of 96 atoms whose images lie 10.9 Å apart. There, at one mean-value k-point, away from Γ, VASP relaxed 22 defect structures with PBEsol, and then, with r²SCAN, the best at each charge that the defect held. A relaxation stops, often at its first step in the second functional, once it is predicted to gain under 4 meV more in the first or 8 meV in the second, and that gain is counted. One that runs out of steps may have up to 50 meV left. The size correction (after Kumagai and Oba) uses a static permittivity taken as 9 to 59 by axis. In our DFT code's perturbation theory with r²SCAN a polar vibration is imaginary, at 43i cm⁻¹, so the crystal has no static permittivity of its own, and that vibration is taken as real and very soft.", "The band edges are HSE06's, by our DFT code, 6.2 eV apart. Aligned by the mean electrostatic potential, HSE06's valence-band top lies 0.92 eV below r²SCAN's, and its conduction-band bottom 0.50 eV above r²SCAN's, whose gap is 4.81 eV with the supercell's settings. Unless it is said below, a deep level stays put while those edges move, so its depth changes by that edge's shift.", "The defect's levels aren't settled, since at a charge of +1 a run didn't finish or didn't settle.", "The study goes on without counting those runs of the defect, so none of the numbers below is settled. As the Fermi level rises through the gap, the defect's charge goes from +1 to 0, then −1. (+1/0) lies 1.04 eV above the valence-band top and 5.19 eV below the conduction-band bottom. (0/−1) lies 3.77 eV above the valence-band top and 2.47 eV below the conduction-band bottom. A missing state could only deepen the acceptor level.", "At a charge of −1, it has 6 O at 2.00 to 2.47 Å, where Zn had 6 O at 1.97 to 2.28 Å. At a charge of 0, with one unpaired electron and 74% of the atoms' spin on one Cu, it has 6 O at 1.92 to 2.42 Å, where Zn had 6 O at 1.97 to 2.28 Å. At a charge of +1, with two unpaired electrons and 47% of the atoms' spin on one Cu, it has 6 O at 1.93 to 2.21 Å, where Zn had 6 O at 1.97 to 2.28 Å.", "Formation energy, not settled: 0.08 eV with the Fermi level in mid-gap (−0.96 eV at the valence-band top and −2.39 eV at the conduction-band bottom), under the conditions of growth that favour the defect most, with chemical potentials, counted from the elements at 0 K, of 0.00 eV for Cu and −1.97 eV for Zn, in equilibrium with solid CuZn(SO₄)₂ (structure by analogy). Where the energy is below zero, the defect would form until it had moved the Fermi level.", "At a charge of −1 the defect can capture a hole from the valence-band top, which frees 3.77 eV. Its luminescence isn't settled, since its levels aren't, so these numbers are only for information. The atoms then move, by 5.0 amu^½ Å in mass-weighted distance, and give 1.18 eV to phonons, so the emission peaks at 2.59 eV. Of that relaxation, 0.57 eV is the correction for the cell's size, mostly for the ions' polarisation beyond it. The motion and its forces are only those within the cell. By the forces that set off that motion, the phonons' mean energy is 84 meV, and so the Huang–Rhys factor is 14. That makes the band 0.74 eV wide at half its height in the cold, and 0.77 eV at 300 K. The two states' parabolas cross 1.4 eV up, which is the classical barrier to capture without light. Any error in HSE06's gap passes into these energies.", "At a charge of +1 at least one starting structure didn't settle, or rearranged the whole cell, and is left out. Where Cu has a partly filled d or f shell, its levels are less sure, since r²SCAN misplaces such a shell.", "Another form of this crystal is 2 meV per atom lower, so this one may be unstable to a distortion that this supercell can't hold."]}, "run_times": {"this_property": ["Our DFT code, r²SCAN single point (24 atoms, 36 k-points): 9 s on 4 vCPUs (Intel Xeon 6975P-C).", "Our DFT code, HSE06 single point (24 atoms, 24 k-points): 26 s on 16 vCPUs (AMD EPYC).", "Our DFT code, r²SCAN single point with band energies (24 atoms, 90 k-points, bands at 4 k-points): 14 s on 4 vCPUs (Intel Xeon).", "Our DFT code, r²SCAN DFPT Γ-point phonons, permittivity and Born charges with their ground state (24 atoms, 36 k-points, further k-points of its own for the field's response): 46 s on 16 vCPUs (AMD EPYC).", "pydefect, finite-size charge corrections, 23 runs: 2 to 4 s each on 4 vCPUs (AMD EPYC), summing to 60 s.", "Its runs, timed or not, include those on the perfect crystal, and any on an element, but not those behind its hull of competing phases."]}}